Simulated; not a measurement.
{"title": "Selective deposition: binding and first reactions of SiMe₂(nOct)(NMe₂) [(dimethylamino)dimethyl(octyl)silane] on amorphous SiO₂ with 4.1 OH per nm²", "notation": "A star marks what is bound to the surface. Me is methyl, nOct is octyl and NMe₂ is dimethylamido.", "series": [{"series": "Selective deposition: SiMe₂(nOct)(NMe₂) [(dimethylamino)dimethyl(octyl)silane] on each surface", "what_changes": "the surface"}, {"series": "Selective deposition: each inhibitor on amorphous SiO₂ with 4.1 OH per nm²", "what_changes": "the inhibitor"}], "method": {"slab": "The slab was cut from a glass that the learned potential PET-MAD-S 1.6 quenched from the melt, and that r²SCAN+rVV10 relaxed to zero stress. Its lower part is held, and the cut bonds there are capped with H or OH. That potential chose which silanols to condense, and annealed the top, and r²SCAN+rVV10 then chose among several forms. The cell holds 2 copies of that patch, and the counts and areas in its description are for one. For this record DFT relaxed all but the 68 held atoms of the slab's 202 (Si₅₈H₂₄O₁₂₀), in a periodic cell of 16.90 by 17.16 Å at 90° (2.90 nm²) that is 32.5 Å high.", "dft": "Plane-wave PAW DFT, with a cutoff of 540 eV (around which the plane waves fade out), the Γ point alone, Gaussian smearing of 0.01 eV and a dipole correction. Each gas is one molecule in a box, at the same cutoff. Structures were converged on r²SCAN+rVV10's own forces, to 0.03 eV/Å unless a doubt says otherwise, by our optimiser, in which a learned potential only chooses the next point. Each energy is then a single point with a search for lower electronic states, magnetic ones included. The values in HSE06-D3(BJ), optB88-vdW, rev-vdW-DF2 and ωB97M-V are such single points on r²SCAN+rVV10's structures, and not those methods' own minima or saddles.", "search_for_poses": "Poses of the whole molecule were proposed by the learned potential PET-MAD-S 1.6.0 and another learned potential, from 240 starts and by brief heating. DFT relaxed 6 of the lowest. The bound state is the lowest that stayed whole, of those and of the reactions' own starts, and a lower one may exist.", "search_for_reactions": "The sorts of reaction were chosen by rule, from the molecule's groups and the face's sites. Each was searched with the potential PET-MAD (PET-MAD-S 1.6, learned from r²SCAN without spin), with D3(BJ) added, from many docked starts at a few sites of each kind and from the lowest poses, by climbing from half-made bonds and by driving them. A second search with a learned potential proposed further paths. DFT followed the likeliest paths of the likeliest sorts, going by their tops and by how firmly their products are held. A product is its own path's, and a lower one may lie at another site. No barrier was searched for between the gas, the bound state and a path's own start. A lower path, or another reaction altogether, may exist.", "warnings": "The optimiser's points go through the program's interface for dynamics, which can warn of a trajectory's energy whenever the search jumps to an unrelated structure. A real change of electronic state at a given structure shows against its single point, and is then listed as a doubt.", "states": "All of these are r²SCAN+rVV10's, unless a key names another method. An atom's number is its place in the cell, and a bonded neighbour is any atom within about 1.3 times the sum of the covalent radii, which at a saddle can be a mere contact. An imaginary wavenumber is from DFT's curvature along a direction that the optimiser's model gave, so its size is a lower limit. A slab's gap and edges are those of the whole thin slab at its k-points, surface states and underside included, so they aren't the material's own. Where a molecule has no bound empty level, its LUMO is a state of its box. The dipole is the whole cell's, and is positive where its positive end is on top. Lists of vibrations hold the other atoms still, and so can give a smaller imaginary one. Positions are those of the molecule and the atoms that hold it, with the vacuum along +z."}, "known_errors": ["This method's transition states missed our check against measurements: r²SCAN+rVV10 put 18 of 19, mostly of small molecules on silicon and metals, lower against the gas than experiments do, and was off by 0.38 eV on average (76% of their mean size, or 3.7 decades in a rate at 250 °C), and rev-vdW-DF2 by 0.30 eV (59%). A second check judged r²SCAN+rVV10's mean errors by pass marks that we fixed beforehand. Its measurements are mostly of small molecules, and its desorptions mostly of weakly bound ones, near 200 K. The 55 free-energy barriers to desorption from metals were 22% off, mostly too high, which passes, but is no better than guessing one value for all (rev-vdW-DF2 was 30% off, mostly too low, and misses). Without Au and Ag r²SCAN+rVV10's error is 32%, which would miss. The 31 on bare oxides and graphite were 18% off, which passes (rev-vdW-DF2 was 29% off, and misses). The 20 prefactors of desorption were 1.5 decades off, mostly too high, which only just passes, but is no better than guessing one value for all. The 16 free-energy barriers to a first reaction on metals were 26% off, mostly too low, which misses (rev-vdW-DF2 was 26% off, mostly too low, and misses). The 14 free-energy barriers to a layer's decomposition on metals were 51% off, mostly too high, which misses, and is no better than guessing one value for all (rev-vdW-DF2 was 50% off, and misses). The worst was four times too high, in a perfect layer that left its fragments no free site, and 3 more layers gave no value. The 10 chances that a precursor reacts at a collision were 4.2 decades off, too high in 8, which misses, and is no better than guessing one value for all (rev-vdW-DF2 was 4.0 decades off, too high in 8, and misses). About half of those references are our estimates from the dose that saturates a face, whereas the calculation is for its best site. The 12 chances that H₂ or CH₄ reacts at a collision with a metal were 1.6 decades off, too high in 12, which passes (rev-vdW-DF2 was 1.0 decades off, too high in 10, and passes). The 43 full layers' densities were 27% off, which misses. On metals the outcome was right for 42 of 43 molecules that react on heating, and 18 of 27 that leave whole, which misses. Another 5 of its slowest cases hadn't ended. No rate was checked for a precursor of Mo, Ru or Hf, on a native oxide, or for any precursor on a layer.", "In r²SCAN+rVV10, 39 bound states moved by 0.02 eV on average (1% of the binding), and by 0.2 eV at most. The tops of 34 fastest reactions moved by 0.11 eV (11% of the barrier): four were lower by 0.1 to 0.5 eV, and three were higher, the worst by 0.8 and 1.2 eV. Once a slower reaction's top fell by 0.5 eV, which made it the fastest. Both searches share their potentials and their rules for sites, so they can miss the same path.", "Outside the rates, energies are electronic ones, extrapolated to no smearing, with no zero-point, thermal or entropy terms and no spin–orbit coupling. They hold for this slab and coverage, and the slab's size wasn't varied for this case.", "The face is one ideal slab, without steps, defects or impurities other than any that its description names, and it carries one such molecule in each cell.", "These are calculated steps on ideal slabs, and no forecast of whether or where a film grows, even where the methods agree. A rule that we built on such steps called 22 of 50 published cases of selective deposition rightly (44%), where always saying “no selectivity” gets 25.", "The SiO₂ slab isn't in its lowest form. The values here count from the slab as it was prepared, unless they say otherwise."], "doubts": ["This is one patch of 1.5 nm² of one glass, whose sites differ from each other and from other patches'. It has strained small rings, and hollows about 5 Å deep.", "Some of these results are doubtful; see the notes after them."], "binding": {"value": {"quantity": "adsorption energy, which is negative where it binds. With its sign turned it's the barrier to desorption, if none lies in the way of adsorption", "eV": {"r²SCAN+rVV10": -1.35, "HSE06-D3(BJ)": -1.47, "optB88-vdW": -1.67, "rev-vdW-DF2": -1.29, "ωB97M-V": -1.33}, "agreement": "The slab's 5 methods with dispersion agree on the sign, and span 0.38 eV, or 28% of r²SCAN+rVV10's value."}, "relaxed_poses_above_the_lowest_in_r²SCAN+rVV10_eV": "0.00, 0.01, 0.03, 0.03, 0.04, 0.41. These are the relaxations' own energies, before any search for a lower magnetic state.", "held_by": "1 hydrogen bond between its N and the face's H", "shortest_distances_Å": {"its N to the face's H": 1.51}, "its_most_stretched_bond": "Si–N, by 4%", "states": {"the surface alone": {"bonded_neighbours_Å": {"H201": "O199 0.96"}, "bader_charges_e": {"H201": 0.62}, "gap_eV": {"r²SCAN+rVV10": 6.22, "HSE06-D3(BJ)": 7.34}, "band_edges_from_the_vacuum_eV": {"r²SCAN+rVV10": {"highest_filled": -8.15, "lowest_empty": -1.93}, "HSE06-D3(BJ)": {"highest_filled": -9.09, "lowest_empty": -1.75}}, "dipole_e_Å": -0.97}, "the free molecule": {"bonded_neighbours_Å": {"Si203": "N238 1.73, C204 1.87, C208 1.87, C219 1.88", "N238": "C237 1.45, C239 1.45, Si203 1.73", "C239": "H243 1.09, H244 1.10, H245 1.10, N238 1.45"}, "bader_charges_e": {"Si203": 3.01, "N238": -1.52, "C239": 0.41}, "homo_lumo_gap_eV": {"r²SCAN+rVV10": 4.7, "HSE06-D3(BJ)": 5.06}}, "the bound molecule": {"bonded_neighbours_Å": {"H201": "O199 1.07", "Si203": "N238 1.80, C208 1.86, C204 1.86, C219 1.88", "N238": "C237 1.47, C239 1.47, Si203 1.80", "C239": "H243 1.09, H244 1.09, H245 1.10, N238 1.47"}, "bader_charges_e": {"H201": 0.62, "Si203": 2.98, "N238": -1.44, "C239": 0.35, "sum over the atoms from the gas": 0.14}, "gap_eV": {"r²SCAN+rVV10": 4.59, "HSE06-D3(BJ)": 5.43}, "dipole_e_Å": -0.58}}, "vibrations": {"method": "r²SCAN+rVV10, harmonic, with imaginary wavenumbers written as negative", "moving_atoms": "C12H30NSi", "zero_point_energy_less_the_reactants_eV": 0.03, "wavenumbers_per_cm": [3119, 3113, 3105, 3102, 3094, 3093, 3087, 3074, 3063, 3054, 3053, 3048, 3039, 3028, 3021, 3020, 3018, 3015, 3008, 3005, 3004, 2999, 2995, 2990, 2986, 2983, 2983, 2981, 2971, 1852, 1508, 1504, 1499, 1496, 1492, 1490, 1489, 1483, 1480, 1475, 1473, 1467, 1457, 1450, 1445, 1442, 1439, 1435, 1430, 1396, 1386, 1384, 1375, 1357, 1351, 1341, 1338, 1325, 1316, 1292, 1283, 1282, 1276, 1274, 1243, 1242, 1206, 1206, 1185, 1156, 1139, 1128, 1103, 1073, 1072, 1061, 1058, 1049, 1039, 1014, 998, 981, 940, 919, 900, 855, 845, 817, 800, 771, 753, 743, 735, 732, 695, 660, 652, 576, 484, 459, 416, 384, 339, 328, 294, 261, 257, 250, 241, 228, 216, 189, 182, 180, 169, 160, 152, 144, 123, 120, 111, 97, 81, 70, 64, 59, 53, 40, 39, 33, 24, 4]}, "positions_Å": "O199 11.61 12.91 15.84; H201 11.94 12.09 16.43; Si203 12.71 9.44 16.86; C204 14.44 9.53 16.20; H205 14.58 10.35 15.48; H206 14.67 8.60 15.67; H207 15.20 9.65 16.98; C208 11.50 9.05 15.51; H209 10.53 8.72 15.88; H210 11.32 9.92 14.87; H211 11.90 8.25 14.88; C212 12.24 -0.79 18.51; C213 12.29 0.52 19.29; C214 12.41 1.73 18.37; C215 12.43 3.08 19.10; C216 12.57 4.24 18.12; C217 12.54 5.63 18.74; C218 12.66 6.72 17.68; C219 12.57 8.15 18.23; H220 12.16 -1.65 19.18; H221 13.13 -0.92 17.90; H222 11.38 -0.80 17.84; H223 11.39 0.62 19.90; H224 13.14 0.51 19.98; H225 13.32 1.64 17.76; H226 11.57 1.72 17.66; H227 11.50 3.19 19.68; H228 13.25 3.10 19.82; H229 11.77 4.17 17.38; H230 13.51 4.12 17.57; H231 11.60 5.76 19.30; H232 13.35 5.74 19.47; H233 11.87 6.57 16.93; H234 13.60 6.58 17.14; H235 11.61 8.28 18.75; H236 13.35 8.31 18.98; C237 13.31 11.76 18.27; N238 12.27 11.07 17.49; C239 11.00 11.08 18.22; H240 13.51 11.26 19.23; H241 14.23 11.82 17.70; H242 12.98 12.78 18.48; H243 10.26 10.49 17.68; H244 10.63 12.11 18.31; H245 11.10 10.66 19.23"}, "reactions": [{"sort": "exchange of its NMe₂ with the face's O–H", "equation": "O–H* + SiMe₂(nOct)(NMe₂) → O–SiMe₂(nOct)* + HNMe₂", "outcome": "All the structures that it had calculated, on any proposed path, were then linked to their near neighbours. The top that is given is the highest structure on the lowest such chain from the whole molecule to a product of this sort, perhaps at another site. That product is the one given on the surface. The products apart are the first search's, at the same site. Any doubts or notes on a saddle or a path are the first search's. The product has a lower form, which a learned potential found and DFT relaxed, and the way to it wasn't calculated.", "doubts": ["Its top is the highest structure on the lowest way through all that DFT's search calculated, and may be no true saddle."], "values": [{"quantity": "barrier, from the bound molecule to the approximate top", "eV": {"r²SCAN+rVV10": 0.7, "HSE06-D3(BJ)": 0.77, "optB88-vdW": 0.63, "rev-vdW-DF2": 0.7, "ωB97M-V": 0.57}, "agreement": "The slab's 5 methods with dispersion span 0.20 eV, or 29% of r²SCAN+rVV10's value."}, {"quantity": "energy of the approximate top, from the reactants apart", "eV": {"r²SCAN+rVV10": -0.65, "HSE06-D3(BJ)": -0.7, "optB88-vdW": -1.04, "rev-vdW-DF2": -0.59, "ωB97M-V": -0.76}, "agreement": "The slab's 5 methods with dispersion agree on the sign, and span 0.45 eV, or 69% of r²SCAN+rVV10's value."}, {"quantity": "reaction energy with all the products on the surface, from the reactants apart", "eV": {"r²SCAN+rVV10": -1.61, "HSE06-D3(BJ)": -1.69, "optB88-vdW": -1.94, "rev-vdW-DF2": -1.46, "ωB97M-V": -1.69}, "agreement": "The slab's 5 methods with dispersion agree on the sign, and span 0.48 eV, or 30% of r²SCAN+rVV10's value."}, {"quantity": "reaction energy with the by-product in the gas, from the reactants apart", "eV": {"r²SCAN+rVV10": -1.1, "HSE06-D3(BJ)": -1.2, "optB88-vdW": -1.26, "rev-vdW-DF2": -1.0, "ωB97M-V": -1.14}, "agreement": "The slab's 5 methods with dispersion agree on the sign, and span 0.26 eV, or 24% of r²SCAN+rVV10's value."}, {"quantity": "the same, with the product in its settled form", "eV": {"r²SCAN+rVV10": -1.21, "HSE06-D3(BJ)": -1.31, "optB88-vdW": -1.4, "rev-vdW-DF2": -1.09, "ωB97M-V": -1.27}, "agreement": "The slab's 5 methods with dispersion agree on the sign, and span 0.31 eV, or 26% of r²SCAN+rVV10's value."}, {"quantity": "desorption energy of the by-product, which includes the surface's relaxation afterwards, with no barrier searched for", "eV": {"r²SCAN+rVV10": 0.51, "HSE06-D3(BJ)": 0.49, "optB88-vdW": 0.67, "rev-vdW-DF2": 0.46, "ωB97M-V": 0.55}, "agreement": "The slab's 5 methods with dispersion agree on the sign, and span 0.21 eV, or 41% of r²SCAN+rVV10's value."}], "states": [{"state": "the approximate top", "lengths_Å": {"H202–N238": 1.03, "Si203–O200": 2.22, "O200–H202": 1.89, "Si203–N238": 1.93}, "bonded_neighbours_Å": {"O200": "Si158 1.56, Si203 2.22", "H202": "N238 1.03", "Si203": "C208 1.87, C204 1.87, C219 1.90, N238 1.93, O200 2.22", "N238": "H202 1.03, C237 1.48, C239 1.48, Si203 1.93"}, "bader_charges_e": {"O200": -1.61, "H202": 0.46, "Si203": 2.97, "N238": -1.3}, "gap_eV": {"r²SCAN+rVV10": 4.41, "HSE06-D3(BJ)": 5.24}, "dipole_e_Å": -0.68}, {"state": "the surface after the step", "is": "a minimum", "lengths_Å": {"Si203–O200": 1.67}, "bonded_neighbours_Å": {"O200": "Si158 1.61, Si203 1.67", "Si203": "O200 1.67, C208 1.86, C219 1.87, C204 1.87"}, "bader_charges_e": {"O200": -1.69, "Si203": 3.04}, "gap_eV": {"r²SCAN+rVV10": 5.1, "HSE06-D3(BJ)": 5.94}, "band_edges_from_the_vacuum_eV": {"r²SCAN+rVV10": {"highest_filled": -6.78, "lowest_empty": -1.67}, "HSE06-D3(BJ)": {"highest_filled": -7.42, "lowest_empty": -1.48}}, "dipole_e_Å": -0.56}, {"state": "the settled product", "bonded_neighbours_Å": {"O200": "Si158 1.59, Si203 1.65", "Si203": "O200 1.65, C219 1.86, C208 1.86, C204 1.87"}, "bader_charges_e": {"O200": -1.69, "Si203": 3.05}, "gap_eV": {"r²SCAN+rVV10": 5.08, "HSE06-D3(BJ)": 5.91}, "dipole_e_Å": -0.62}, {"state": "the products together on the surface", "bonded_neighbours_Å": {"O200": "Si158 1.61, Si203 1.68", "H202": "N238 1.01", "Si203": "O200 1.68, C219 1.86, C208 1.87, C204 1.87", "N238": "H202 1.01, C237 1.45, C239 1.45"}, "bader_charges_e": {"O200": -1.68, "H202": 0.34, "Si203": 3.04, "N238": -1.04}, "gap_eV": {"r²SCAN+rVV10": 3.29, "HSE06-D3(BJ)": 4.19}, "dipole_e_Å": -0.68}], "vibrations_at_its_top": {"method": "r²SCAN+rVV10, harmonic, with imaginary wavenumbers written as negative", "moving_atoms": "C12H30NOSi", "zero_point_energy_less_the_reactants_eV": 0.16, "wavenumbers_per_cm": [3328, 3158, 3149, 3134, 3125, 3121, 3117, 3102, 3093, 3081, 3067, 3056, 3048, 3037, 3035, 3032, 3025, 3020, 3017, 3016, 3014, 3011, 3004, 3001, 2999, 2992, 2988, 2985, 2978, 2975, 1512, 1503, 1501, 1497, 1493, 1492, 1489, 1484, 1478, 1474, 1472, 1471, 1461, 1457, 1454, 1451, 1447, 1442, 1439, 1426, 1396, 1389, 1387, 1375, 1347, 1343, 1332, 1328, 1315, 1293, 1282, 1279, 1270, 1260, 1247, 1246, 1240, 1202, 1195, 1132, 1127, 1087, 1081, 1076, 1061, 1057, 1051, 1043, 1026, 1023, 999, 991, 929, 916, 894, 892, 851, 845, 832, 824, 807, 763, 732, 725, 720, 700, 650, 630, 544, 490, 458, 455, 382, 355, 340, 339, 321, 310, 272, 265, 256, 248, 235, 221, 214, 206, 192, 173, 163, 149, 137, 121, 117, 98, 86, 84, 76, 67, 59, 54, 46, 34, 33, 25, -58]}, "positions_Å": {"the approximate top": "Si158 4.02 4.69 14.86; O200 3.94 3.26 15.50; H202 4.98 1.81 14.89; Si203 4.46 1.88 17.15; C204 2.60 1.68 17.12; H205 2.12 2.66 17.07; H206 2.23 1.10 17.97; H207 2.35 1.14 16.20; C208 5.33 3.35 17.90; H209 5.89 3.95 17.18; H210 4.57 4.02 18.32; H211 6.00 3.05 18.72; C212 5.89 -8.18 17.69; C213 6.22 -6.88 18.42; C214 5.12 -5.83 18.28; C215 5.51 -4.49 18.88; C216 4.52 -3.37 18.58; C217 5.10 -1.99 18.84; C218 4.22 -0.84 18.38; C219 4.97 0.50 18.36; H220 6.69 -8.92 17.78; H221 5.71 -8.00 16.62; H222 4.98 -8.64 18.08; H223 6.40 -7.09 19.48; H224 7.15 -6.45 18.05; H225 4.91 -5.70 17.22; H226 4.20 -6.20 18.73; H227 5.65 -4.58 19.96; H228 6.48 -4.19 18.47; H229 3.59 -3.51 19.15; H230 4.23 -3.43 17.52; H231 5.35 -1.87 19.90; H232 6.05 -1.93 18.29; H233 3.34 -0.76 19.02; H234 3.82 -1.09 17.39; H235 4.90 0.96 19.36; H236 6.05 0.31 18.24; C237 5.01 -0.22 15.19; N238 5.35 1.16 15.60; C239 6.83 1.32 15.64; H240 5.43 -0.92 15.91; H241 3.93 -0.34 15.15; H242 5.43 -0.42 14.21; H243 7.09 2.34 15.88; H244 7.24 1.07 14.66; H245 7.24 0.64 16.38", "the surface after the step": "Si158 4.00 4.77 14.92; O200 3.73 3.44 15.79; Si203 3.67 3.12 17.42; C204 1.86 3.00 17.91; H205 1.24 3.67 17.31; H206 1.73 3.29 18.96; H207 1.50 1.98 17.84; C208 4.48 4.53 18.33; H209 4.01 5.49 18.09; H210 4.40 4.38 19.41; H211 5.54 4.61 18.08; C212 5.91 -6.38 18.02; C213 4.74 -6.02 18.93; C214 3.91 -4.83 18.43; C215 4.65 -3.50 18.49; C216 3.84 -2.32 17.96; C217 4.62 -1.01 18.01; C218 3.81 0.21 17.57; C219 4.57 1.52 17.77; H220 6.46 -7.23 18.43; H221 6.60 -5.55 17.91; H222 5.54 -6.65 17.03; H223 4.08 -6.89 19.03; H224 5.11 -5.79 19.94; H225 3.60 -5.03 17.40; H226 2.99 -4.76 19.02; H227 4.93 -3.30 19.53; H228 5.58 -3.55 17.93; H229 2.91 -2.22 18.54; H230 3.53 -2.53 16.93; H231 4.97 -0.85 19.04; H232 5.52 -1.10 17.39; H233 2.88 0.23 18.15; H234 3.51 0.10 16.52; H235 4.91 1.58 18.81; H236 5.49 1.52 17.17"}}], "rates": {"about": "Rates are by transition-state theory, from each named method's energies on r²SCAN+rVV10's structures, with a value for each temperature. The spread is the range of the methods' logarithms. rev-vdW-DF2 and optB88-vdW are close kin, so their agreement shows little. Gases are ideal, with their translation, rigid rotation, symmetry number and spin. Calculated vibrations are r²SCAN+rVV10's harmonic ones, of the whole molecule and of the surface's light atoms that it engages. A small imaginary one counts as real, and any under 50 cm⁻¹ is raised to that. Every site is taken to cover 0.2 nm², to match the calculated one, to ignore its neighbours and to trap each molecule that strikes it while it's empty. Desorption follows from that by detailed balance. “At once” marks a constant over kT/h, about 10¹³ s⁻¹, where this theory fails and no spread is given. A reaction's rate is how fast an unreacted site is converted for good, if that were its only reaction. A product can fall back until its by-product leaves, or until a further step uses it up, which is assumed to take a second. Only the time that a site spends unreacted is counted, so a rate can exceed that step's. The rate includes the wait for a molecule, so it can't exceed the collisions, and methods that all reach that limit may still differ on the barrier. Tunnelling, other conformers and a weakly bound molecule's free gliding are left out, so the spread isn't the whole error. These are single steps on an ideal face, and not rates of growth.", "celsius": [150, 250, 350, 450], "gas_pressure_Pa": 10, "log10_collisions_with_a_site_per_second": [4.2, 4.2, 4.2, 4.1], "the_whole_molecule": {"vibrations": "calculated", "entropy_of_adsorption_J_per_mol_K_at_250_C_and_1_bar": -231, "desorption": {"log10_prefactor_per_second_at_250_C": 20.0, "arrhenius_activation_energy_eV_at_250_C": {"r²SCAN+rVV10": 1.28, "rev-vdW-DF2": 1.22, "optB88-vdW": 1.6, "HSE06-D3(BJ)": 1.4, "ωB97M-V": 1.26}, "log10_rate_constant_per_second": {"r²SCAN+rVV10": [4.8, 7.7, 9.7, 11.1], "rev-vdW-DF2": [5.5, 8.3, 10.1, 11.5], "optB88-vdW": [1.0, 4.6, 7.1, 8.9], "HSE06-D3(BJ)": [3.3, 6.5, 8.7, 10.2], "ωB97M-V": [5.0, 7.9, 9.8, 11.2], "spread": [4.5, 3.7, 3.0, 2.6]}}, "log10_share_of_sites_taken_if_it_did_not_react": {"r²SCAN+rVV10": [-0.6, -3.5, -5.5, -6.9], "rev-vdW-DF2": [-1.2, -4.1, -6.0, -7.4], "optB88-vdW": [0.0, -0.6, -2.9, -4.7], "HSE06-D3(BJ)": [-0.1, -2.4, -4.5, -6.1], "ωB97M-V": [-0.8, -3.7, -5.7, -7.1], "spread": [1.2, 3.5, 3.1, 2.7]}}, "reactions": [{"equation": "O–H* + SiMe₂(nOct)(NMe₂) → O–SiMe₂(nOct)* + HNMe₂", "note": "An approximate top stands in for its transition state, so its rate is rough.", "vibrations": "calculated", "over_its_transition_state_from_the_bound_molecule": {"log10_prefactor_per_second_at_250_C": 11.6, "arrhenius_activation_energy_eV_at_250_C": {"r²SCAN+rVV10": 0.82, "rev-vdW-DF2": 0.81, "optB88-vdW": 0.75, "HSE06-D3(BJ)": 0.89, "ωB97M-V": 0.68}, "log10_rate_constant_per_second": {"r²SCAN+rVV10": [1.9, 3.8, 5.0, 5.9], "rev-vdW-DF2": [1.9, 3.8, 5.0, 6.0], "optB88-vdW": [2.7, 4.4, 5.6, 6.4], "HSE06-D3(BJ)": [1.1, 3.1, 4.5, 5.5], "ωB97M-V": [3.5, 5.1, 6.1, 6.9], "spread": [2.4, 2.0, 1.6, 1.4]}}, "log10_reverse_rate_constant_per_second": {"r²SCAN+rVV10": [-0.7, 1.7, 3.2, 4.3], "rev-vdW-DF2": [0.5, 2.6, 4.0, 5.0], "optB88-vdW": [0.1, 2.2, 3.7, 4.8], "HSE06-D3(BJ)": [-1.0, 1.4, 3.0, 4.1], "ωB97M-V": [-0.3, 2.0, 3.5, 4.6], "spread": [1.5, 1.2, 1.0, 0.9]}, "desorption_of_its_by_product": {"log10_prefactor_per_second_at_250_C": 16.6, "arrhenius_activation_energy_eV_at_250_C": {"r²SCAN+rVV10": 0.41, "optB88-vdW": 0.57, "HSE06-D3(BJ)": 0.39, "ωB97M-V": 0.45}, "log10_rate_constant_per_second": {"r²SCAN+rVV10": [11.7, 12.6, "at once", "at once"], "rev-vdW-DF2": [12.3, "at once", "at once", "at once"], "optB88-vdW": [9.7, 11.1, 11.9, 12.5], "HSE06-D3(BJ)": [11.9, 12.8, "at once", "at once"], "ωB97M-V": [11.2, 12.3, 13.0, "at once"], "spread": [2.6, null, null, null]}}, "log10_chance_that_a_colliding_molecule_reacts_before_it_leaves": {"r²SCAN+rVV10": [-2.9, -3.9, -4.6, -5.1], "rev-vdW-DF2": [-3.5, -4.5, -5.1, -5.5], "optB88-vdW": [0.0, -0.4, -1.5, -2.4], "HSE06-D3(BJ)": [-2.2, -3.4, -4.2, -4.8], "ωB97M-V": [-1.5, -2.9, -3.7, -4.4], "spread": [3.5, 4.1, 3.6, 3.1]}, "log10_rate_per_site_per_second": {"r²SCAN+rVV10": [1.3, 0.3, -0.5, -1.0], "rev-vdW-DF2": [0.7, -0.3, -0.9, -1.4], "optB88-vdW": [2.7, 3.7, 2.6, 1.7], "HSE06-D3(BJ)": [1.0, 0.8, -0.1, -0.6], "ωB97M-V": [2.6, 1.3, 0.4, -0.2], "spread": [2.0, 4.0, 3.5, 3.1]}}]}, "notes_on_the_results": {"doubts": ["The bound molecule comes within 2.9 Å of its periodic image, so its energy includes that contact."]}, "run_times": ["placing of the adsorbate's starts, by geometry alone: 17 s on 4 vCPUs (Intel Xeon).", "relaxations with a learned potential, and not DFT, 2 runs (245 atoms): 2 to 84 s each on one shared H100.", "anneals by molecular dynamics, and relaxations with a learned potential, and not DFT, 3 runs (235 to 245 atoms): 46 to 77 s each on one shared H100.", "search for poses with the learned potential PET-MAD-S 1.6.0 and D3 (245 atoms): 3,847 s on 16 vCPUs (Intel Xeon).", "r²SCAN+rVV10 relaxation, with the learned potential PET-MAD choosing the steps, 16 runs (202 to 245 atoms): 92 to 705 s each on 16 vCPUs (AMD EPYC, Intel Xeon).", "r²SCAN+rVV10 single point, with a search for lower electronic states, 15 runs (202 to 245 atoms): 135 to 493 s each on 16 vCPUs (AMD EPYC, Intel Xeon).", "r²SCAN+rVV10 relaxation of a molecule in the DFT code, with the learned potential PET-MAD choosing the steps (43 atoms): 40 s on 16 vCPUs (AMD EPYC).", "r²SCAN+rVV10 single point of a molecule in the DFT code, with a search for lower electronic states (43 atoms): 51 s on 16 vCPUs (AMD EPYC).", "search for the step's paths with the learned potential PET-MAD and D3(BJ) (245 atoms): 8,710 s on 32 vCPUs (AMD EPYC).", "first guesses at the step's saddles with the learned potential PET-MAD and D3(BJ) (245 atoms): 982 s on 16 vCPUs (Intel Xeon).", "searches for saddles and their ends with a learned potential, and not DFT, 3 runs (245 atoms): 57 to 330 s each on one shared H100.", "turning groups about their bonds, with no energies: 7 s on 4 vCPUs (Intel Xeon).", "checks of the proposed structures with the learned potential PET-MAD and D3(BJ) (245 atoms): 1,201 s on 8 vCPUs (AMD EPYC).", "r²SCAN+rVV10 search for saddles and their ends in the DFT code, with the learned potential PET-MAD choosing the steps, 2 runs (245 atoms): 11,031 to 18,730 s each on 32 vCPUs (Intel Xeon).", "r²SCAN+rVV10 search for saddles and their ends in the DFT code, with the learned potential PET-MAD choosing the steps (245 atoms): 869 s on 16 vCPUs (AMD EPYC).", "r²SCAN+rVV10 relaxation of a molecule in the DFT code, with the learned potential PET-MAD choosing the steps, 2 runs (10 atoms): 55 to 82 s each on 8 vCPUs (Intel Xeon).", "r²SCAN+rVV10 single point of a molecule in the DFT code, with a search for lower electronic states, 2 runs (10 atoms): 87 to 121 s each on 8 vCPUs (Intel Xeon).", "rev-vdW-DF2 single point, with a search for lower electronic states, 7 runs (202 to 245 atoms): 103 to 404 s each on 16 vCPUs (AMD EPYC, Intel Xeon).", "optB88-vdW single point, with a search for lower electronic states, 7 runs (202 to 245 atoms): 82 to 323 s each on 16 vCPUs (AMD EPYC, Intel Xeon).", "HSE06-D3(BJ) single point, with a search for lower electronic states, 6 runs (235 to 245 atoms): 552 to 806 s each on 16 vCPUs (AMD EPYC).", "a run of the DFT code that needed more memory, 7 runs (235 to 245 atoms): 378 to 1,184 s each on 16 vCPUs (AMD EPYC, Intel Xeon).", "ωB97M-V single point, with a search for lower electronic states, 6 runs (235 to 245 atoms): 1,231 to 2,415 s each on 32 vCPUs (AMD EPYC, Intel Xeon).", "rev-vdW-DF2 single point of a molecule in the DFT code, with a search for lower electronic states (43 atoms): 28 s on 16 vCPUs (AMD EPYC).", "optB88-vdW single point of a molecule in the DFT code, with a search for lower electronic states (43 atoms): 34 s on 16 vCPUs (AMD EPYC).", "HSE06-D3(BJ) single point of a molecule in the DFT code, with a search for lower electronic states (43 atoms): 74 s on 16 vCPUs (AMD EPYC).", "ωB97M-V single point of a molecule in the DFT code, with a search for lower electronic states (43 atoms): 432 s on 16 vCPUs (Intel Xeon).", "rev-vdW-DF2 single point of a molecule in the DFT code, with a search for lower electronic states, 2 runs (10 atoms): 26 to 51 s each on 8 vCPUs (AMD EPYC, Intel Xeon).", "optB88-vdW single point of a molecule in the DFT code, with a search for lower electronic states, 2 runs (10 atoms): 27 to 54 s each on 8 vCPUs (AMD EPYC, Intel Xeon).", "HSE06-D3(BJ) single point of a molecule in the DFT code, with a search for lower electronic states, 2 runs (10 atoms): 32 to 65 s each on 8 vCPUs (AMD EPYC, Intel Xeon).", "ωB97M-V single point of a molecule in the DFT code, with a search for lower electronic states, 2 runs (10 atoms): 67 to 189 s each on 8 vCPUs (AMD EPYC, Intel Xeon).", "HSE06-D3(BJ) single point, with a search for lower electronic states (202 atoms): 21 s on one H200.", "ωB97M-V single point, with a search for lower electronic states (202 atoms): 66 s on one H200.", "rev-vdW-DF2 single points on 3 structures in the DFT code, with a search for lower electronic states (245 atoms): 365 s on 16 vCPUs (AMD EPYC).", "optB88-vdW single points on 3 structures in the DFT code, with a search for lower electronic states (245 atoms): 942 s on 16 vCPUs (Intel Xeon).", "HSE06-D3(BJ) single points on 3 structures in the DFT code, with a search for lower electronic states (245 atoms): 5,648 s on 16 vCPUs (Intel Xeon).", "ωB97M-V single points on 3 structures in the DFT code, with a search for lower electronic states (245 atoms): 9,708 s on 32 vCPUs (Intel Xeon).", "search for the lowest product with the learned potential PET-MAD and D3(BJ) (245 atoms): 1,806 s on 16 vCPUs (AMD EPYC).", "r²SCAN+rVV10 search near a path's top in the DFT code, with the learned potential PET-MAD choosing the steps (245 atoms): 877 s on 16 vCPUs (Intel Xeon).", "r²SCAN+rVV10 force constants by finite differences in the DFT code, 34 runs (43 to 245 atoms): 441 to 4,458 s each on 16 vCPUs (AMD EPYC, Intel Xeon).", "r²SCAN+rVV10 force constants by finite differences in the DFT code (10 atoms): 785 s on 8 vCPUs (Intel Xeon)."]}